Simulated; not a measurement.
{"formula": "C16H16CaO5S", "space_group": "Cmc2_1", "property": "relaxed structure and formation energy", "method": {"name": "r²SCAN+rVV10", "program": "dft", "known_error": "On molecular and organic crystals with hydrogen in our tests, none with a Hubbard U, it put 14 formation energies 0.1 eV per atom below their measured enthalpies, and made volumes 5% too small, on average. Its competing phases and elements may have used any of our builds. Put on one zero, their energies agreed within 0.13 meV per atom in nine of ten, but about one magnetic run in fifty ended in another state."}, "notes": ["The hull is built from a list of measured and predicted phases of these elements, in the same method. Most of those were relaxed by a learned potential and then loosely by DFT, which in a few left the potential's cell as it was.", "The formation energy leaves out zero-point energy, which matters with so much hydrogen.", "An organic compound can lie far above the hull and still keep, since its bonds change only over high barriers.", "The groups are judged by their atoms' distances, and leave out bonds to metals.", "A label such as H1 counts that element's sites, in the structure's order.", "The formation energy is relative to fcc Ca, H₂ molecules, graphite, O₂ molecules and orthorhombic S₈.", "Our list of phases has no other structure of this formula, so none was compared.", "The gap in r²SCAN+rVV10 is typically 20 to 30% too narrow, by our tests."], "structure": {"cell": {"a": 24.606, "b": 9.43, "c": 6.84}, "sites": [["Ca", "4a", 0, 0.0609, 0.0113], ["H", "8b", 0.0519, 0.3948, 0.1508], ["H", "8b", 0.0518, 0.4733, 0.8431], ["H", "8b", 0.0924, 0.3693, 0.3632], ["H", "8b", 0.1322, 0.0269, 0.4807], ["H", "8b", 0.1431, 0.4119, 0.8071], ["H", "8b", 0.2087, 0.1048, 0.2698], ["H", "8b", 0.2173, 0.4956, 0.5893], ["H", "8b", 0.2515, 0.3387, 0.3249], ["C", "8b", 0.0546, 0.414, 0.3074], ["C", "8b", 0.0848, 0.1688, 0.7734], ["C", "8b", 0.1328, 0.215, 0.6554], ["C", "8b", 0.1517, 0.1282, 0.5047], ["C", "8b", 0.1574, 0.3462, 0.688], ["C", "8b", 0.1944, 0.1724, 0.387], ["C", "8b", 0.1993, 0.3918, 0.5671], ["C", "8b", 0.2181, 0.3046, 0.4173], ["O", "4a", 0, 0.1739, 0.3393], ["O", "8b", 0.0599, 0.0575, 0.7189], ["O", "8b", 0.0703, 0.2383, 0.9211], ["S", "4a", 0, 0.3225, 0.4248]], "relaxed_in": "r²SCAN+rVV10", "before_relaxation": {"source": "a measured one from the Crystallography Open Database", "space_group": "Cmc2_1", "cell": {"a": 25.531, "b": 9.535, "c": 6.933}, "sites": [["Ca", "4a", 0, 0.0583, 0], ["H", "8b", 0.0507, 0.3964, 0.16], ["H", "8b", 0.0506, 0.4929, 0.8271], ["H", "8b", 0.0854, 0.3721, 0.3434], ["H", "8b", 0.1305, 0.0533, 0.4679], ["H", "8b", 0.1445, 0.39, 0.8078], ["H", "8b", 0.2012, 0.1289, 0.2888], ["H", "8b", 0.2145, 0.4669, 0.6222], ["H", "8b", 0.2433, 0.334, 0.3675], ["C", "8b", 0.0528, 0.409, 0.2971], ["C", "8b", 0.0823, 0.1682, 0.7657], ["C", "8b", 0.1296, 0.2146, 0.6554], ["C", "8b", 0.1473, 0.1367, 0.5001], ["C", "8b", 0.1555, 0.3375, 0.7021], ["C", "8b", 0.1896, 0.1818, 0.393], ["C", "8b", 0.1978, 0.3831, 0.5921], ["C", "8b", 0.2147, 0.3044, 0.4399], ["O", "4a", 0, 0.1724, 0.3238], ["O", "8b", 0.0579, 0.0609, 0.705], ["O", "8b", 0.0679, 0.2334, 0.913], ["S", "4a", 0, 0.3186, 0.4099]]}}, "values": {"formation_energy_eV_per_atom": -0.432, "energy_above_hull_meV_per_atom": 155, "cohesive_energy_eV_per_atom": 5.05, "band_gap_eV": 3.91, "gap_is_direct": false, "least_direct_gap_eV": 3.95, "density_g_per_cm3": 1.51, "volume_Å3_per_atom": 10.17, "magnetic_order": "none", "covalent_groups_of_non_metals_per_formula_unit": {"C2H6OS": 1, "C7H5O2": 2}, "dimensions_of_bonding": 1, "is_polar": true, "nearest_neighbours_Å": {"H–C": 1.08, "C–O": 1.26, "C–C": 1.39, "O–S": 1.52, "Ca–O": 2.33}, "neighbours": {"Ca": "8 O (2 at 2.33, 5 at 2.48 and 1 at 2.51 Å)", "H1, H2, H3, H4, H5, H6, H7 and H8": "1 C at 1.08 to 1.09 Å", "C1": "3 H at 1.09 Å and 1 S at 1.79 Å", "C2": "2 O at 1.26 and 1.27 Å (122° apart) and 1 C at 1.50 Å", "C3": "3 C (2 at 1.40 and 1 at 1.50 Å)", "C4, C5, C6, C7 and C8": "1 H at 1.08 to 1.09 Å and 2 C at 1.39 to 1.40 Å (C–C–C 120°)", "O1": "1 S at 1.52 Å and 2 Ca at 2.48 and 2.51 Å", "O2": "1 C at 1.27 Å and 2 Ca at 2.33 and 2.48 Å", "O3": "1 C at 1.26 Å and 1 Ca at 2.48 Å", "S": "1 O at 1.52 Å and 2 C at 1.79 Å"}, "shortest_distances_of_other_pairs_Å": {"Ca–Ca": 3.61}, "lowest_mixture_of_other_formulas": [{"formula": "H2O", "space_group": "R-3", "share_of_atoms": 0.385, "formation_energy_eV_per_atom": -1.067, "structure_is_from": "the Materials Project"}, {"formula": "C", "share_of_atoms": 0.372}, {"formula": "CH4", "space_group": "I-43m", "share_of_atoms": 0.192, "formation_energy_eV_per_atom": -0.258, "structure_is_from": "the Materials Project"}, {"formula": "CaS", "space_group": "Fm-3m", "share_of_atoms": 0.051, "formation_energy_eV_per_atom": -2.485, "structure_is_from": "the Materials Project"}], "energy_above_that_mixture_meV_per_atom": 155}, "measured": ["Measured at 200 K: a = 25.531 Å, b = 9.535 Å and c = 6.933 Å (Voronova et al., Acta Crystallographica E, 2015; COD 2240906). The relaxed volume is 6.0% smaller. In the measured cell, the relaxed fractional coordinates put every atom but H within 0.20 Å of its measured place, and every H within 0.37 Å. A measured place of H is often rough, above all where it was found with X-rays, which hardly see H and put it too near the atom that it is bonded to."], "notes_on_the_results": {"notes": ["DFT reaches this structure both by itself and after a learned potential has taken the relaxation's first steps. No distortion of lower symmetry was looked for, except any that an order of spins or orbitals brings, so the crystal may be unstable against one.", "Its volume ends 6% smaller than in the measured structure from which it began. The calculation leaves out thermal and zero-point expansion.", "Through its 8 O, Ca shares faces with 2 Ca. That count leaves out C and S.", "The strongest bonds, judged by their lengths, form chains, and the shortest contact between those is H–H at 2.23 Å. Between atoms other than H it is C–O at 3.39 Å.", "No moments survive from a start with parallel spins.", "The band gap is indirect, from the zone-boundary point k = (0.5, 0.5, 0) to Γ. The least direct gap lies at a point near k = (0, 0.42, 0). Here k is in the reciprocal axes of the conventional cell."]}, "run_times": {"relaxation_and_ground_state": ["The learned potential PET-MAD, first guess at the structure, which DFT may not use (78 atoms): 68 s on 4 vCPUs (AMD EPYC).", "r²SCAN+rVV10 single point, 2 runs (78 atoms, 12 k-points, spin-polarised): 23 to 24 s each on 16 vCPUs (AMD EPYC).", "r²SCAN+rVV10 relaxation, 5 runs (78 atoms): from 16 s (12 k-points, 2 steps) to 40 s (12 k-points, 11 steps) on 16 vCPUs (AMD EPYC), summing to 2.5 min.", "r²SCAN+rVV10 single point with band energies, 2 runs (78 atoms, 12 k-points): 36 s (bands at 18 k-points) and 47 s (bands at 43 k-points) on 16 vCPUs (AMD EPYC).", "Together these used 79 vCPU-minutes."]}}